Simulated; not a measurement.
{"formula": "Na2PbRh2O6", "space_group": "C2/m", "property": "spin–orbit splittings at the band edges", "method": {"name": "r²SCAN with spin–orbit coupling", "program": "dft", "known_error": "In our tests on 11 semiconductors with no atom heavier than tellurium, r²SCAN's split-off energies were typically 5% under the measured ones (in Carrier and Wei, arXiv:cond-mat/0403409), while its gaps are usually too narrow, and its spin splittings have had only one test against measurement (Sakano et al., arXiv:1205.3005)."}, "notes": ["The bands, and so the gap, were made self-consistent with spin–orbit coupling, with no atom moved.", "The crystal has an inversion, which with time reversal keeps every level twofold, so no band's spins are split.", "Coordinates of k are in the reciprocal axes of the conventional cell.", "The remaining notes are on the crystal's structure and ground state.", "In our tests on compounds of Rh, Ir, Pd, Pt or Au with oxygen or a halogen, the gap in r²SCAN was typically 30 to 50% narrower than HSE06's, which may itself be too wide."], "structure": {"cell": {"a": 5.433, "b": 9.624, "c": 5.722, "beta": 110.06}, "sites": [["Na", "4g", 0, 0.1704, 0], ["Pb", "2c", 0, 0, 0.5], ["Rh", "4h", 0, 0.3339, 0.5], ["O", "4i", 0.2811, 0, 0.3005], ["O", "8j", 0.2425, 0.181, 0.6952]], "relaxed_in": "r²SCAN", "starting_structure": "a calculated one from the Alexandria database"}, "values": {"r²SCAN_gap_without_the_coupling_eV": 1.28, "r²SCAN_gap_with_the_coupling_eV": 1.24, "valence_top_at": "zone-boundary point k = (0, 1, 0)", "conduction_bottom_at": "Γ", "valence_spin_splitting_meV": 0, "valence_spin_splitting_coefficient_α_eV_Å": 0, "conduction_spin_splitting_meV": 0, "conduction_spin_splitting_coefficient_α_eV_Å": 0}, "ground_state": {"method": "r²SCAN", "program": "dft", "energy_above_hull_meV_per_atom": 31, "magnetic_order": "none"}, "notes_on_the_results": {"notes": ["Without the coupling, neither edge is a threefold level that lies clear of the other bands, so no split-off energy is given."]}, "run_times": {"this_property": ["r²SCAN+SOC single point with band energies (11 atoms, 80 k-points, with a search for the band edges over many further k-points): 11 s on 16 vCPUs (AMD EPYC)."]}}